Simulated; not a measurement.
{"formula": "Sn(AsO4)(OH)", "space_group": "P-1", "property": "relaxed structure and formation energy", "method": {"name": "r²SCAN", "program": "dft", "known_error": "On oxides and halides in our tests, it missed measured formation enthalpies by 0.07 eV per atom and volumes by 1% on average. Its competing phases and elements may have used any of our builds. Put on one zero, their energies agreed within 0.13 meV per atom in nine of ten, but about one magnetic run in fifty ended in another state."}, "notes": ["A learned potential took the relaxation's first steps, and DFT finished it. No distortion of lower symmetry was looked for, except any that an order of spins or orbitals brings, so the crystal may be unstable against one.", "The values with spin–orbit coupling rest on a further run, with no atom moved. All the others leave it out.", "The hull is built from a list of measured and predicted phases of these elements, in the same method. Most of those were relaxed by a learned potential and then loosely by DFT, which in a few left the potential's cell as it was.", "A label such as Sn1 counts that element's sites, in the structure's order.", "Our list of phases has no other structure of this formula, so none was compared.", "The gap in r²SCAN is typically 20 to 30% too narrow, by our tests."], "structure": {"cell": {"a": 5.47, "b": 5.487, "c": 7.609, "alpha": 105.29, "beta": 107.97, "gamma": 101.58}, "sites": [["Sn", "1a", 0, 0, 0], ["Sn", "1b", 0, 0, 0.5], ["H", "2i", 0.3116, 0.9364, 0.3057], ["As", "2i", 0.3199, 0.6748, 0.7623], ["O", "2i", 0.0899, 0.6761, 0.866], ["O", "2i", 0.1209, 0.9276, 0.2637], ["O", "2i", 0.2482, 0.3772, 0.5927], ["O", "2i", 0.3276, 0.9044, 0.6481], ["O", "2i", 0.3721, 0.2435, 0.0621]], "relaxed_in": "r²SCAN", "before_relaxation": {"source": "a guess, made by putting other elements into another crystal's structure, and relaxing or resizing it with learned potentials", "space_group": "P-1", "cell": {"a": 5.466, "b": 5.49, "c": 7.613, "alpha": 105.35, "beta": 108.02, "gamma": 101.49}, "sites": [["Sn", "1a", 0, 0, 0], ["Sn", "1b", 0, 0, 0.5], ["H", "2i", 0.3108, 0.9347, 0.3048], ["As", "2i", 0.3199, 0.6752, 0.7612], ["O", "2i", 0.0922, 0.6767, 0.8671], ["O", "2i", 0.1201, 0.926, 0.2633], ["O", "2i", 0.2434, 0.379, 0.5874], ["O", "2i", 0.3305, 0.9096, 0.6513], ["O", "2i", 0.371, 0.2492, 0.0648]]}}, "values": {"formation_energy_eV_per_atom": -1.477, "energy_above_hull_meV_per_atom": 0, "cohesive_energy_eV_per_atom": 4.31, "band_gap_eV": 3.35, "gap_is_direct": true, "least_direct_gap_eV": 3.35, "density_g_per_cm3": 4.57, "volume_Å3_per_atom": 12.46, "magnetic_order": "none", "formation_energy_with_spin_orbit_eV_per_atom": -1.473, "band_gap_with_spin_orbit_eV": 3.35, "least_direct_gap_with_spin_orbit_eV": 3.35, "dimensions_of_bonding": 3, "is_polar": false, "nearest_neighbours_Å": {"H–O": 0.98, "As–O": 1.68, "Sn–O": 2.03}, "neighbours": {"Sn1 and Sn2": "6 O at 2.03 to 2.08 Å [SnO₆ octahedron, angles 86 to 94°]", "H": "1 O at 0.98 Å, facing 1 O at 1.87 Å (O–H···O 153°)", "As": "4 O (3 at 1.68 and 1 at 1.71 Å) [AsO₄ tetrahedron]", "O1, O3, O4 and O5": "1 As at 1.68 to 1.71 Å and 1 Sn at 2.03 to 2.05 Å (As–O–Sn 126 to 139°)", "O2": "1 H at 0.98 Å and 2 Sn at 2.07 and 2.08 Å (Sn–O–Sn 133°)"}, "shortest_distances_of_other_pairs_Å": {"Sn–Sn": 3.8}, "lowest_mixture_of_other_formulas": [{"formula": "SnAs2O7", "space_group": "P2_1/c", "share_of_atoms": 0.625, "formation_energy_eV_per_atom": -1.457, "structure_is_by_analogy": true}, {"formula": "H2O", "space_group": "Cmc2_1", "share_of_atoms": 0.188, "formation_energy_eV_per_atom": -1.045, "structure_is_from": "the Materials Project"}, {"formula": "SnO2", "space_group": "P4_2/mnm", "share_of_atoms": 0.188, "formation_energy_eV_per_atom": -1.869, "structure_is_from": "the Materials Project"}], "energy_above_that_mixture_meV_per_atom": -20}, "notes_on_the_results": {"notes": ["Through its 6 O, each Sn shares corners with 2 Sn (Sn–O–Sn 133°) and 4 As. Through its 4 O, As shares corners with 4 Sn.", "The formation energy is relative to grey Sn, H₂ molecules, black As (not its usual form) and O₂ molecules.", "The relaxed crystal is itself among the listed phases, one built by analogy with a form of SnHPO₅.", "No moments survive from a start with parallel spins.", "The band gap is direct, at Γ."]}, "run_times": {"relaxation_and_ground_state": ["The learned potential PET-MAD, first guess at the structure, which DFT may not use (16 atoms): 14 s on 4 vCPUs (AMD EPYC).", "r²SCAN single point, 2 runs (16 atoms): 6 s (60 k-points, spin-polarised) and 16 s (245 k-points) on 16 vCPUs.", "r²SCAN single point (16 atoms, 45 k-points): 14 s on 4 vCPUs (Intel Xeon).", "r²SCAN relaxation (16 atoms, 60 k-points, 6 steps): 11 s on 16 vCPUs (Intel Xeon).", "r²SCAN single point with band energies (16 atoms, 60 k-points, bands at 189 k-points): 13 s on 16 vCPUs (Intel Xeon).", "r²SCAN single point with band energies (16 atoms, 60 k-points, bands at 7 k-points): 16 s on 4 vCPUs (Intel Xeon).", "r²SCAN+SOC single point with band energies (16 atoms, 45 k-points, bands at 12 k-points): 9 s on 16 vCPUs (AMD EPYC).", "Together these used 18 vCPU-minutes."]}}